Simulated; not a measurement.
{"formula": "InGeF5", "space_group": "Immm", "property": "band gap under pressure", "method": {"name": "r²SCAN, from cells of slightly less and more volume with the shape and atoms relaxed, at 0 K", "program": "dft", "known_error": "In our tests of r²SCAN on nine mostly stiff crystals without moments, the gap's dE/d ln V was on average 1.0 eV from the measured one and its dE/dP 7 meV per GPa, though a soft crystal's error per GPa can be many times that."}, "notes": ["The remaining notes are on the crystal's structure and ground state.", "The gap of a halide in r²SCAN is typically 25 to 35% too narrow, by our tests."], "caution": "Some of these results are doubtful; see the notes after them.", "values": {"gap_slope_with_pressure_meV_per_GPa": null, "gap_slope_with_log_volume_eV": 4.35, "least_direct_gap_slope_with_log_volume_eV": 1.37, "hydrostatic_bulk_modulus_GPa": null}, "structure": {"cell": {"a": 4.098, "b": 6.768, "c": 8.292}, "sites": [["In", "2a", 0, 0, 0], ["Ge", "2c", 0.5, 0.5, 0], ["F", "2b", 0, 0.5, 0.5], ["F", "4g", 0, 0.307, 0], ["F", "4i", 0, 0, 0.2502]], "relaxed_in": "r²SCAN", "starting_structure": "a guess, made by putting other elements into a known structure and scaling its cell"}, "ground_state": {"method": "r²SCAN", "program": "dft", "energy_above_hull_meV_per_atom": 145, "band_gap_eV": 3.08, "magnetic_order": "none"}, "notes_on_the_results": {"notes": ["With 2% less and more volume (steps of 0.02 in ln V), and the shape and atoms relaxed, the pressure changes by +1.48 and −1.33 GPa, which is a bulk modulus of 70.4 GPa. Each 1% of volume changes a by 0.20%, b by 0.58% and c by 0.22%. Since layers, chains and molecules are too easily squeezed without dispersion forces, that modulus can't be trusted, and nor can a slope per GPa, so neither counts as a result.", "The r²SCAN gap changes by −89 meV when squeezed and by +85 meV when stretched, so dE/d ln V is 4.35 eV and dE/dP is −61.8 meV per GPa.", "The least direct gap changes by −29 meV when squeezed and by +26 meV when stretched, so its dE/d ln V is 1.37 eV and its dE/dP is −19.5 meV per GPa.", "In this method a strain lowers the structure's energy, so it is mechanically unstable, and these results are for it with its symmetry kept."]}, "run_times": {"this_property": ["r²SCAN relaxation in a fixed cell, 6 runs (7 atoms, 360 k-points): from 5 s (1 step) to 8 s (3 steps) on 16 vCPUs (AMD EPYC), summing to 41 s.", "r²SCAN single point with band energies, 3 runs (7 atoms, 96 k-points, bands at 56 k-points): 4 s each on 4 vCPUs (AMD EPYC), summing to 12 s.", "Together these used 12 vCPU-minutes."]}}